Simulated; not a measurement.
{"formula": "Rb2B12H12", "space_group": "Fm-3", "property": "spin–orbit splittings at the band edges", "method": {"name": "r²SCAN with spin–orbit coupling", "program": "dft", "known_error": "In our tests on 11 semiconductors with no atom heavier than tellurium, r²SCAN's split-off energies were typically 5% under the measured ones (in Carrier and Wei, arXiv:cond-mat/0403409), while its gaps are usually too narrow, and its spin splittings have had only one test against measurement (Sakano et al., arXiv:1205.3005)."}, "notes": ["The bands, and so the gap, were made self-consistent with spin–orbit coupling, with no atom moved.", "The crystal has an inversion, which with time reversal keeps every level twofold, so no band's spins are split.", "Coordinates of k are in the reciprocal axes of the conventional cell.", "The remaining notes are on the crystal's structure and ground state.", "The gap in r²SCAN is typically 20 to 30% too narrow, by our tests."], "values": {"r²SCAN_gap_without_the_coupling_eV": 6.02, "r²SCAN_gap_with_the_coupling_eV": 6.02, "valence_top_at": "near k = (1, 0.33, 0)", "conduction_bottom_at": "Γ", "valence_spin_splitting_meV": 0, "valence_spin_splitting_coefficient_α_eV_Å": 0, "conduction_spin_splitting_meV": 0, "conduction_spin_splitting_coefficient_α_eV_Å": 0}, "structure": {"cell": {"a": 10.843}, "sites": [["Rb", "8c", 0.25, 0.25, 0.25], ["B", "48h", 0, 0.0816, 0.1326], ["H", "48h", 0, 0.1384, 0.2273]], "relaxed_in": "r²SCAN", "starting_structure": "a calculated one from the Materials Project"}, "ground_state": {"method": "r²SCAN", "program": "dft", "energy_above_hull_meV_per_atom": 0, "magnetic_order": "none"}, "notes_on_the_results": {"notes": ["Without the coupling, neither edge is a threefold level that lies clear of the other bands, so no split-off energy is given."]}, "run_times": {"this_property": ["r²SCAN+SOC single point with band energies (26 atoms, 3×3×3 k-mesh, with a search for the band edges over many further k-points): 8 s on 16 vCPUs (AMD EPYC)."]}}